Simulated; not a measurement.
{"formula": "YCr2C2", "space_group": "Fddd", "property": "magnetic ground state among collinear orders", "method": {"name": "r²SCAN", "program": "dft", "known_error": "On metals of V to Ni other than oxides and halides in our tests, it told rightly whether a magnet has a net moment or is an antiferromagnet in 82 of 96, made strong magnets' net moments 14% too large on average, and gave moments to 13 of 22 that have no magnetic order. Its competing phases and elements may have used any of our builds. Put on one zero, their energies agreed within 0.13 meV per atom in nine of ten, but about one magnetic run in fifty ended in another state."}, "notes": ["The moments are spins alone, and a site's is that within a sphere whose radius is about 0.4 of its atom's shortest bond.", "r²SCAN puts the magnetic metals Cr, Fe and Co too low in energy beside many of their compounds, so one that has been made can seem unstable, most of all where that element is among its competing phases.", "Plain r²SCAN's moments in the antiferromagnetic metals that we tested were about right where the measured ones are large, but 1 to 2 μB too high where those are about 2 μB or less. Plain r²SCAN also gives moments, small or large, to many metals that have no magnetic order."], "caution": "Some of these results are doubtful; see the notes after them.", "structure": {"origin_choice": 2, "cell": {"a": 6.462, "b": 8.605, "c": 8.746}, "sites": [["Y", "8a", 0.125, 0.125, 0.125], ["Cr", "16g", 0.125, 0.125, 0.4919], ["C", "16f", 0.125, 0.4194, 0.125]], "relaxed_in": "r²SCAN", "starting_structure": "a guess, made by putting other elements into a structure that a learned potential had relaxed, and scaling its cell"}, "values": {"magnetic_order": "antiferromagnetic", "kind_of_order_is_decided_in_this_method": true, "net_moment_μB_per_formula_unit": 0.0, "site_moments_μB": {"Cr": [1.24, -1.24]}, "list_of_orders": [{"order": "the ground state's order (spins opposed in all of the Cr–Cr pairs at 2.37 Å, all at 2.68 Å and all at 3.80 Å)", "energy_meV_per_magnetic_atom": -41}, {"order": "spins opposed in all of the Cr–Cr pairs at 2.37 Å, half at 2.68 Å and all at 3.80 Å (1.0 μB on Cr)", "energy_meV_per_magnetic_atom": -1.7}, {"order": "parallel spins (0.9 μB on Cr)", "energy_meV_per_magnetic_atom": 0}, {"order": "spins opposed in all of the Cr–Cr pairs at 2.37 Å, half at 2.68 Å and none at 3.80 Å (1.0 μB on Cr)", "energy_meV_per_magnetic_atom": 5.3}]}, "ground_state": {"method": "r²SCAN", "program": "dft", "energy_above_hull_meV_per_atom": 48}, "notes_on_the_results": {"notes": ["By their coarse meshes of k-points, the list's energies can be several meV off.", "Spins are opposed in all of the Cr–Cr pairs at 2.33 Å and in all at 2.69 Å. The spins form alternating (011) layers, 1.4 to 1.6 Å apart.", "This is the lowest state found from 17 collinear starts. The list's distances and energies, per Cr, are from rougher runs with fewer k-points, on the structure relaxed from parallel spins. With the two compared states relaxed and with the full k-points, this state lies 48 meV per Cr below parallel spins. The list leaves out further states, from +10.6 up."]}}